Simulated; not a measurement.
{"formula": "Mg6IrZn12", "space_group": "R-3", "property": "orbital make-up of the electronic states", "method": {"name": "r²SCAN, with Löwdin's projections of the states", "program": "our DFT code", "known_error": "In our tests on 61 crystals, our DFT code and VASP agreed within 0.05 eV on a centre and 1 point on a share nine times in ten, but another choice of orbitals often changes a share by 10 to 60% of itself, and typically moves a centre by 0.1 eV, or by 0.3 for an early metal's d and 0.7 for a metal's p."}, "notes": ["Our DFT code projects the states on free atoms' orbitals, made orthogonal by Löwdin's method, and our own script averages over energy, so counts and shares are approximate.", "A shell's centre is the mean energy of the middle 80% of its filled states, over all its element's atoms, and its marks are the means around their 10% and 90% points. Its count includes its share of the bonds, so a formally empty shell has one too.", "In our tests against measurement (in arXiv:1505.05245 and arXiv:2007.11150), r²SCAN put the d states of Zn and Cd 1.6 to 3.2 eV too high.", "Energies are from the Fermi level, and states are counted down to −12 eV, or −17 for Zn 3d. A shell may have gaps between its marks, so its centre is a mean and needn't be a level. Weight in a distant band can pull a mark far out, and the centre too.", "Densities of states are of both spins, and are converged to about 5%, except beside narrow peaks and in dips. Those at the Fermi level are averaged over about 0.1 eV, so beside a steep edge they take in its tail.", "These states are calculated without spin–orbit coupling, which would split Ir 5d."], "caution": "Some of these results are doubtful; see the notes after them.", "values": {"filled_shells": {"Ir 5d": {"electrons_per_atom": 8.7, "centre_eV": -2.92, "lower_mark_eV": -4.8, "upper_mark_eV": -1.4}, "Zn 3d": {"electrons_per_atom": 10.0, "centre_eV": -7.68, "lower_mark_eV": -8.2, "upper_mark_eV": -7.3}}, "states_at_the_fermi_level_per_eV_per_atom": 0.29, "mean_states_per_eV_per_atom_in_ranges_from_the_fermi_level": {"−1.5 to 0 eV": 0.3, "−0.3 to 0 eV": 0.27, "0 to 0.3 eV": 0.3, "0 to 1.5 eV": 0.25}, "shares_at_the_fermi_level_percent": {"Ir 5d": 5, "Zn 3d": 1, "the rest": 94}, "states_at_the_fermi_level_per_eV_per_atom_of_its_element": {"Ir 5d": 0.29, "Zn 3d": 0.006}}, "structure": {"cell": {"a": 9.908, "c": 10.979}, "sites": [["Mg", "18f", 0.0279, 0.4293, 0.7138], ["Ir", "3a", 0, 0, 0], ["Zn", "18f", 0.0495, 0.1776, 0.8114], ["Zn", "18f", 0.0531, 0.8692, 0.4037]], "relaxed_in": "r²SCAN", "starting_structure": "a calculated one from the Alexandria database"}, "ground_state": {"method": "r²SCAN", "program": "our DFT code", "energy_above_hull_meV_per_atom": 91, "magnetic_order": "none"}, "notes_on_the_results": {"notes": ["Within 1.5 eV of the Fermi level the density of states, per eV and atom and averaged over about 0.1 eV, is highest (0.36) at the lower end of that range. Within 1.5 eV of the Fermi level it is lowest (0.20) at +1.20 eV.", "The rest of the states lies in shells that aren't named, such as most elements' outer s, or in no orbital, as between the atoms. At the Fermi level it is so large that the named shells are a poor description. Most metals' empty p shells aren't projected on, so their neighbours' counts and shares take in part of that weight."]}, "run_times": {"this_property": ["Our DFT code, r²SCAN single point with density of states (19 atoms, 6×6×6 k-mesh, 10×10×10 k-mesh for the density of states): 95 s on 16 vCPUs (Intel Xeon)."]}}